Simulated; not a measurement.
{"formula": "SrIn2P2", "space_group": "R-3m", "property": "dielectric response", "method": {"name": "r²SCAN perturbation theory for the field, and r²SCAN+rVV10 finite displacements for the vibrations, at 0 K", "program": "dft", "known_error": "In our tests against measurements, in r²SCAN, electronic permittivities of main-group and closed-shell compounds were typically 4% too high (65 crystals), and static ones under 20 were 4% off (85, mostly measured at room temperature)."}, "notes": ["In our tests on crystals that have gaps under 1.5 eV and no Pb or Bi, the electronic permittivity was up to 40% off.", "The indices and the reflectance, at normal incidence, hold well below the gap and above the vibrations, and the polarisability is by Clausius and Mossotti's relation. A single permittivity is a mean over directions, and the single index and the reflectance follow from the mean electronic permittivity. The principal indices are listed lowest first, and the birefringence is their spread.", "Tensors have x along a and y in the plane of a and b, and a Born tensor is that of the atom at its site's listed position, with a row for each direction of the field.", "The listed frequencies are harmonic, at Γ and transverse, with each degenerate set given once. Stability away from Γ wasn't calculated."], "caution": "Some of these results are doubtful; see the notes after them.", "values": {"static_permittivity": 16.0, "electronic_permittivity": 10.1, "ionic_permittivity": 5.91, "refractive_index": 3.17, "principal_refractive_indices": [3.121, 3.121, 3.274], "birefringence": 0.153, "reflectance_below_the_gap": 0.271, "electronic_polarisability_Å3_per_formula_unit": 23.4, "static_permittivity_tensor": [[14.9, 0, 0], [0, 14.9, 0], [0, 0, 18.2]], "electronic_permittivity_tensor": [[9.74, 0, 0], [0, 9.74, 0], [0, 0, 10.7]], "born_charges_e": [{"site": "Sr", "mean": 2.68, "tensor": [[2.16, 0, 0], [0, 2.16, 0], [0, 0, 3.74]]}, {"site": "In", "mean": 2.02, "tensor": [[2.33, 0, 0], [0, 2.33, 0], [0, 0, 1.4]]}, {"site": "P", "mean": -3.37, "tensor": [[-3.41, 0, 0], [0, -3.41, 0], [0, 0, -3.27]]}], "infrared_active_frequencies_cm-1": [103, 154, 225, 260], "permittivity_that_each_adds": [0.08, 0.55, 1.95, 3.33], "other_optical_frequencies_cm-1": [63, 166, 264, 282], "highest_polar_longitudinal_frequency_cm-1": 320}, "structure": {"cell": {"a": 4.111, "c": 26.749}, "sites": [["Sr", "3a", 0, 0, 0], ["In", "6c", 0, 0, 0.4481], ["P", "6c", 0, 0, 0.2609]], "relaxed_in": "r²SCAN+rVV10", "starting_structure": "a calculated one from the Alexandria database"}, "ground_state": {"method": "r²SCAN+rVV10", "program": "dft", "energy_above_hull_meV_per_atom": 0, "magnetic_order": "none"}, "notes_on_the_results": {"notes": ["The least direct gap is only 0.70 eV in r²SCAN+rVV10, whose gaps are usually too narrow, so the electronic permittivity and the figures that grow with it may be too large. In our tests r²SCAN's ε∞ was 7% above measurement in GaAs, but 29% in Cu₂O, whose band edge has d states.", "Of the 5.91 that the ions add to the mean permittivity, 3.33 comes from the vibration at 260 cm⁻¹ (kinetic energy 84% P and 13% In), 1.95 from that at 225 cm⁻¹ (83% P and 15% In) and 0.55 from that at 154 cm⁻¹ (75% Sr and 24% In). The polar vibrations' mean frequency, weighted by what each adds and taken over inverse squares, is 229 cm⁻¹. That leaves out those under 154 cm⁻¹, which together add only 0.08.", "The lowest optical vibration's kinetic energy is 89% In and 11% P, and the highest one's 79% P and 21% In.", "The structure's symmetry forbids piezoelectricity.", "The remaining notes are on the crystal's structure and ground state.", "At its size, the gap in r²SCAN+rVV10 is typically 20 to 40% too narrow, by our tests, and can be under half the real one."]}, "run_times": {"this_property": ["r²SCAN+rVV10 finite-difference Γ-point phonons with their ground state (5 atoms, 392 k-points): 51 s on 16 vCPUs (Intel Xeon).", "r²SCAN DFPT permittivity and Born charges with their ground state (5 atoms, 392 k-points, further k-points of its own for the field's response): 66 s on 16 vCPUs (Intel Xeon).", "Together these used 31 vCPU-minutes."]}}